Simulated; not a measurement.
{"formula": "Y3Cu7Al2", "space_group": "R-3m", "property": "orbital make-up of the electronic states", "method": {"name": "r²SCAN, with Löwdin's projections of the states", "program": "our DFT code", "known_error": "In our tests on 61 crystals, our DFT code and VASP agreed within 0.05 eV on a centre and 1 point on a share nine times in ten, but another choice of orbitals often changes a share by 10 to 60% of itself, and typically moves a centre by 0.1 eV, or by 0.3 for an early metal's d and 0.7 for a metal's p."}, "notes": ["Our DFT code projects the states on free atoms' orbitals, made orthogonal by Löwdin's method, and our own script averages over energy, so counts and shares are approximate.", "A shell's centre is the mean energy of the middle 80% of its filled states, over all its element's atoms, and its marks are the means around their 10% and 90% points. Its count includes its share of the bonds, so a formally empty shell has one too.", "Energies are from the Fermi level, and states are counted down to −12 eV, or −17 for Y 4d and Al 3p. A shell may have gaps between its marks, so its centre is a mean and needn't be a level. Weight in a distant band can pull a mark far out, and the centre too.", "Densities of states are of both spins, and are converged to about 5%, except beside narrow peaks and in dips. Those at the Fermi level are averaged over about 0.1 eV, so beside a steep edge they take in its tail.", "The rest of the states lies in shells that aren't named, such as most elements' outer s, or in no orbital, as between the atoms. Most metals' empty p shells aren't projected on, so their neighbours' counts and shares take in part of that weight.", "The d shell of Y is wide enough to take in part of the neighbours' states, so its weight in the filled states and at the Fermi level can be too high."], "structure": {"cell": {"a": 5.235, "c": 24.532}, "sites": [["Y", "3a", 0, 0, 0], ["Y", "6c", 0, 0, 0.1403], ["Cu", "3b", 0, 0, 0.5], ["Cu", "18h", 0.1666, 0.8334, 0.2516], ["Al", "6c", 0, 0, 0.3329]], "relaxed_in": "r²SCAN", "starting_structure": "a calculated one from the Alexandria database"}, "values": {"filled_shells": {"Y 4d": {"electrons_per_atom": 2.3, "centre_eV": -2.21, "lower_mark_eV": -5.3, "upper_mark_eV": -0.2}, "Cu 3d": {"electrons_per_atom": 9.7, "centre_eV": -3.34, "lower_mark_eV": -4.3, "upper_mark_eV": -2.4}, "Al 3p": {"electrons_per_atom": 2.5, "centre_eV": -3.49, "lower_mark_eV": -6.8, "upper_mark_eV": -0.6}}, "states_at_the_fermi_level_per_eV_per_atom": 0.61, "mean_states_per_eV_per_atom_in_ranges_from_the_fermi_level": {"−1.5 to 0 eV": 0.49, "−0.3 to 0 eV": 0.55, "0 to 0.3 eV": 0.58, "0 to 1.5 eV": 0.59}, "shares_at_the_fermi_level_percent": {"Y 4d": 43, "Cu 3d": 13, "Al 3p": 13, "the rest": 31}, "states_at_the_fermi_level_per_eV_per_atom_of_its_element": {"Y 4d": 1.05, "Cu 3d": 0.14, "Al 3p": 0.46}}, "ground_state": {"method": "r²SCAN", "program": "our DFT code", "energy_above_hull_meV_per_atom": 66, "magnetic_order": "none"}, "notes_on_the_results": {"notes": ["Within 1.5 eV of the Fermi level the density of states, per eV and atom and averaged over about 0.1 eV, is highest (1.12) at +0.90 eV. It stays above half of that from +0.68 to +1.08 eV. Within 1.5 eV of the Fermi level it is lowest (0.24) at the upper end of that range."]}, "run_times": {"this_property": ["Our DFT code, r²SCAN single point with density of states (12 atoms, 8×8×8 k-mesh, 15×15×15 k-mesh for the density of states): 61 s on 16 vCPUs (Intel Xeon)."]}}